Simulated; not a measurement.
{"material": "amorphous Ge₈₁W₁₄Ga₅ oxide", "family": "optical oxide films and glasses", "design": {"base": "Ge", "second": "W", "second_percent": 14, "third": "Ga", "third_percent": 5, "fourth": null, "fourth_percent": 0}, "nominal_atomic_percent": {"Ga": 1.61, "Ge": 26.0, "O": 67.9, "W": 4.49}, "method": "One cell of this glass, which learned potentials quenched from the melt and DFT then relaxed. One cell's values scatter about the glass's. Springs kept the hot anions from pairing. So fast a quench leaves more disorder than a real glass has, and the composition may really crystallise or unmix. VASP then calculated the cells in r²SCAN+rVV10 at one k-point, without spin. A cell counts as relaxed if no force is over 0.15 eV/Å. A learned potential proposes how the ions follow a strain or a field, and directions in which it slides are pinned. That can leave one cell's modulus a fifth too high. The moduli are Voigt's averages, an upper bound. Neighbours are counted within 1.32 times the cation's usual distance to its three nearest anions, and their means are over the cations. The mean bond length averages each kind of bond's median. The formation energy is from the elements' crystals and molecules, whose runs had their own cutoff and k-meshes, with no correction. The electrons' responses are plain r²SCAN's. The spectrum is of independent electrons on a finer mesh, with the empty bands raised by HSE06's shift. Tauc's line is fitted where α is 30,000 to 200,000 per cm, and no gap is given where it ends well below the cells' lowest transitions. The index is at 633 nm, from ε∞ in a finite field, with that spectrum's dispersion.", "check_against_measurements": {"summary": "Against measurements on dense films and bulk glasses of oxides and oxynitrides, this method's mean error, and its root-mean-square error in a change, were: density 1% low and 5% (45 cases); Young's modulus 18% low and 21% (29 cases); index 1% high and 3% (34 cases); dielectric constant κ 3% low and 37% (76 cases); Tauc gap 13% low and 23% (31 cases, and 1 with no value). Over amorphous materials of all sorts, they were 1% high and 2% for 50 bond lengths, and 1% high and 13% for 53 coordination numbers. No formation energy or thermal conductivity was compared.", "properties": {"density": {"bar": "met", "least_change_taken_as_resolved": "12%"}, "Young's modulus": {"bar": "missed, with an error in a change of 21% (23% among films), against a bar of 11% and 64% for predicting no change", "least_change_taken_as_resolved": "26%"}, "refractive index": {"bar": "missed, with an error in a change of 4.1% among films, against a bar of 3.5% and 19% for predicting no change", "least_change_taken_as_resolved": "7%"}, "dielectric constant κ": {"bar": "missed, with an error in a change of 37% (45% among films), against a bar of 15% and 90% for predicting no change", "least_change_taken_as_resolved": "57%"}, "Tauc gap": {"bar": "missed, with an error in a change of 23%, against a bar of 9% and 39% for predicting no change", "least_change_taken_as_resolved": "26%"}, "mean bond length": {"bar": "missed, with an error in a change of 2.7% among films, against a bar of 2% and 22% for predicting no change", "least_change_taken_as_resolved": "4%"}, "mean coordination number": {"bar": "missed, with an error in a change of 13% (15% among films), against a bar of 10% and 69% for predicting no change", "least_change_taken_as_resolved": "17%"}}}, "atoms_in_the_cell": {"Ga": 2, "Ge": 26, "O": 70, "W": 5}, "density_g_per_cm3": 4.012, "youngs_modulus_gpa": 40.77, "mean_coordination": 4.182, "mean_bond_length_angstrom": 1.774, "formation_energy_ev_per_atom": -1.809, "bulk_modulus_gpa": 26.501, "shear_modulus_gpa": 16.392, "failures": [], "structure_from_the_learned_potential": {"cubic_cell_side_angstrom": 12.001, "positions_angstrom": {"Ga": [[3.893, 3.539, 2.245], [3.158, 8.15, 5.04]], "Ge": [[4.586, 1.882, 10.737], [1.801, 2.497, 9.639], [11.206, 6.736, 9.338], [6.158, 4.202, 0.179], [1.465, 6.887, 7.143], [6.381, 9.388, 11.109], [6.021, 8.546, 5.146], [8.596, 11.406, 0.114], [8.996, 4.84, 8.124], [10.556, 9.933, 9.747], [8.969, 2.697, 0.583], [3.439, 9.164, 10.305], [4.45, 10.898, 4.136], [0.855, 4.658, 1.992], [11.249, 11.377, 7.034], [1.808, 3.529, 6.637], [5.69, 8.508, 8.389], [1.365, 11.345, 9.328], [1.275, 7.549, 2.792], [10.554, 3.101, 3.471], [8.672, 6.88, 5.793], [1.416, 9.403, 0.501], [7.143, 6.446, 10.12], [10.568, 2.609, 6.453], [4.338, 2.127, 4.973], [11.555, 4.142, 11.142]], "O": [[11.427, 4.524, 3.025], [11.397, 10.108, 5.824], [4.665, 9.396, 11.563], [2.041, 8.52, 11.137], [11.841, 0.842, 0.964], [5.562, 2.485, 6.237], [10.558, 0.848, 6.424], [7.31, 3.701, 8.317], [9.446, 10.911, 1.563], [2.34, 2.541, 7.986], [0.186, 7.492, 6.024], [10.338, 8.21, 9.767], [2.084, 6.967, 4.157], [2.731, 7.981, 6.804], [9.541, 8.298, 6.53], [2.153, 0.334, 2.624], [3.096, 9.921, 4.488], [10.53, 5.818, 8.015], [2.162, 8.807, 1.956], [0.809, 7.168, 8.739], [0.427, 3.543, 9.737], [10.087, 3.223, 11.348], [11.744, 8.298, 3.347], [2.245, 4.022, 2.758], [4.302, 0.386, 5.022], [8.373, 1.129, 0.057], [2.942, 10.613, 9.426], [4.337, 0.286, 11.474], [9.707, 9.376, 3.911], [6.389, 9.785, 9.394], [2.152, 11.045, 0.387], [0.905, 6.353, 1.585], [5.757, 9.133, 6.794], [7.794, 3.987, 0.771], [5.998, 10.101, 4.286], [1.433, 0.877, 10.153], [7.02, 10.642, 0.13], [4.926, 2.75, 3.5], [4.56, 11.387, 2.319], [0.861, 11.637, 7.678], [10.012, 6.757, 4.667], [8.185, 5.488, 6.676], [11.334, 5.844, 10.85], [0.175, 3.198, 6.189], [11.677, 10.945, 3.013], [4.92, 4.65, 1.279], [9.408, 8.118, 1.514], [9.758, 3.243, 7.851], [5.204, 1.748, 9.083], [4.155, 8.084, 9.148], [9.717, 3.142, 4.994], [3.183, 2.917, 10.645], [11.707, 9.341, 0.795], [5.89, 2.558, 11.609], [9.553, 2.454, 2.211], [4.784, 7.491, 4.645], [7.442, 7.625, 4.847], [10.182, 10.683, 8.215], [6.632, 7.04, 8.543], [1.949, 5.231, 6.907], [0.589, 3.794, 0.496], [2.848, 2.93, 5.375], [11.759, 1.794, 3.697], [8.61, 5.567, 9.727], [4.641, 4.443, 8.11], [0.199, 10.374, 10.205], [3.494, 1.917, 1.219], [7.191, 7.818, 11.244], [9.391, 10.71, 10.752], [6.04, 5.294, 10.824]], "W": [[10.324, 9.379, 2.168], [3.462, 0.142, 1.129], [0.341, 0.49, 2.557], [10.863, 8.417, 5.194], [5.693, 3.125, 7.938]]}}, "structure_relaxed_by_dft": {"cubic_cell_side_angstrom": 11.896, "positions_angstrom": {"Ga": [[3.85, 3.502, 2.181], [3.13, 8.087, 4.992]], "Ge": [[4.575, 1.864, 10.606], [1.816, 2.484, 9.532], [11.104, 6.696, 9.277], [6.074, 4.241, 0.124], [1.494, 6.851, 7.139], [6.269, 9.331, 11.053], [5.976, 8.486, 5.078], [8.449, 11.333, 0.175], [8.97, 4.721, 8.116], [10.42, 9.868, 9.713], [8.843, 2.73, 0.554], [3.374, 8.98, 10.238], [4.414, 10.82, 4.076], [0.842, 4.615, 1.962], [11.162, 11.275, 6.994], [1.867, 3.521, 6.564], [5.627, 8.464, 8.307], [1.372, 11.233, 9.301], [1.26, 7.486, 2.758], [10.421, 3.136, 3.43], [8.577, 6.771, 5.842], [1.318, 9.312, 0.456], [7.126, 6.445, 10.01], [10.556, 2.592, 6.378], [4.414, 2.142, 4.883], [11.453, 4.099, 11.027]], "O": [[11.278, 4.566, 2.964], [11.312, 9.958, 5.84], [4.557, 9.275, 11.53], [1.957, 8.337, 11.052], [11.586, 0.724, 0.895], [5.702, 2.423, 6.111], [10.539, 0.833, 6.279], [7.367, 3.574, 8.349], [9.27, 10.834, 1.646], [2.315, 2.43, 7.866], [0.218, 7.371, 5.982], [10.185, 8.147, 9.676], [2.07, 6.872, 4.114], [2.759, 7.945, 6.774], [9.457, 8.187, 6.556], [2.084, 0.312, 2.504], [3.048, 9.86, 4.445], [10.486, 5.729, 7.956], [2.08, 8.803, 1.949], [0.798, 7.21, 8.703], [0.427, 3.514, 9.612], [9.97, 3.193, 11.192], [11.594, 8.182, 3.331], [2.2, 3.937, 2.756], [4.221, 0.413, 4.963], [8.255, 1.153, 0.047], [2.906, 10.412, 9.316], [4.329, 0.252, 11.299], [9.567, 9.265, 3.955], [6.243, 9.767, 9.34], [2.108, 10.922, 0.277], [0.932, 6.304, 1.518], [5.638, 9.098, 6.71], [7.715, 4.063, 0.728], [5.983, 10.046, 4.218], [1.511, 0.871, 10.127], [6.863, 10.593, 0.203], [4.968, 2.703, 3.371], [4.512, 11.281, 2.264], [0.869, 11.548, 7.654], [9.914, 6.626, 4.696], [8.115, 5.335, 6.67], [11.269, 5.815, 10.795], [0.251, 3.208, 6.012], [11.522, 10.839, 3.057], [4.81, 4.67, 1.203], [9.214, 8.041, 1.533], [9.8, 3.151, 7.836], [5.189, 1.671, 8.943], [4.156, 7.893, 9.12], [9.626, 3.154, 4.975], [3.214, 2.958, 10.49], [11.507, 9.259, 0.796], [5.876, 2.576, 11.459], [9.396, 2.48, 2.195], [4.749, 7.434, 4.531], [7.382, 7.521, 4.859], [10.064, 10.696, 8.212], [6.691, 7.068, 8.414], [1.981, 5.185, 7.017], [0.571, 3.696, 0.494], [3.008, 3.062, 5.333], [11.655, 1.841, 3.587], [8.593, 5.534, 9.687], [4.693, 4.345, 7.973], [0.174, 10.295, 10.199], [3.457, 1.892, 1.137], [7.144, 7.795, 11.161], [9.217, 10.546, 10.742], [5.956, 5.308, 10.641]], "W": [[10.157, 9.287, 2.197], [3.416, 0.114, 1.047], [0.267, 0.471, 2.488], [10.761, 8.284, 5.181], [5.764, 3.033, 7.833]]}}, "run_times": ["melt and quench on the learned potential PET-MAD-S 1.6 (with VASP's single points, to correct its pressure), 6 runs (98 to 103 atoms): 8,976 to 10,728 s each on 4 vCPUs (AMD EPYC).", "r²SCAN+rVV10 relaxation in VASP, 6 runs (98 to 103 atoms): 1,058 to 2,258 s each on 16 vCPUs (AMD EPYC, Intel Xeon).", "r²SCAN response to a field in VASP, 4 runs (98 to 103 atoms): 2,981 to 4,412 s each on 16 vCPUs (AMD EPYC, Intel Xeon).", "r²SCAN response to a field in VASP (again, by damped steps, as the Born charges had missed their sum rule), 2 runs (98 to 99 atoms): 4,474 to 4,830 s each on 16 vCPUs (AMD EPYC, Intel Xeon).", "r²SCAN+rVV10 force constants in VASP, 4 runs (98 to 103 atoms): 1,392 to 2,052 s each on 16 vCPUs (AMD EPYC, Intel Xeon).", "r²SCAN+rVV10 elastic constants in VASP, 6 runs (98 to 103 atoms): 2,169 to 3,056 s each on 16 vCPUs (AMD EPYC, Intel Xeon).", "HSE06 levels in VASP, 4 runs (98 to 103 atoms): 233 to 427 s each on 16 vCPUs (AMD EPYC).", "r²SCAN optical spectrum in VASP, 4 runs (98 to 103 atoms): 1,285 to 2,038 s each on 16 vCPUs (AMD EPYC)."]}